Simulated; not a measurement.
{"series": "Core levels of the products of the adsorption of Sn(NMe2)4 on Ru(0001)", "what_changes": "how the surface is ended", "about": "These values are gathered from the members' own records, and the series may have further members that aren't given here. A pair of members is compared in the methods that have both. The methods disagree on it if two put it in opposite orders, each by more than any stated margin, and it's otherwise too close to tell if one is within that margin. Signs are counted likewise. A percentage is null where the mean size is within the margin. Agreement between methods doesn't show that they're right.", "quantities": [{"quantity": "Sn 3d5/2 binding energy from the Fermi level, in eV", "methods_and_checks": ["Plane-wave PAW DFT in VASP 6.6.1, as the difference of total energies with and without a core hole, corrected on a surface for the hole's periodic images. Each functional takes the same structure, which r²SCAN+rVV10 in our DFT code relaxed, mostly from a learned potential's proposal. Each element's binding energies are tied to one measured line, so the functionals' agreement on their size shows little, and it's their changes between members that test them. The runs have a frozen core, and on our test molecules r²SCAN's 2p shifts of Al, Si, P and S were on average 6 to 7% larger than all-electron PySCF's, by up to 0.6 eV, and some metals' were off by as large a share or more. A small shift whose initial- and final-state parts nearly cancel can be off by a larger one. A member with unlike atoms of an element gives the sort that its note names. Unless the quantity names an element, that atom can be of another element from one member to the next, as the one that binds comes first. Outside metals each face has its own zero, its vacuum level, so a change of binding energy between faces includes that of their potentials, and spectra wouldn't show it as it stands. Members can differ in their site and coverage, and their own records have the known errors."], "members": [{"member": "bare Ru(0001)", "note": "3d5/2 of Sn in C6H18N3Sn, bonded to 3 N, and to Ru of the surface; its sort is unchecked against measurements", "r²SCAN": 485.63, "RPBE": 485.56, "PBEsol": 485.49}, {"member": "Ru(0001), with a full layer of H in fcc hollows", "note": "3d5/2 of Sn in C6H18N3Sn, bonded to 3 N, and to Ru of the surface; its sort is unchecked against measurements", "r²SCAN": 485.25, "RPBE": 485.21, "PBEsol": 485.16}, {"member": "Ru(0001), with a quarter layer of O in hcp hollows (2×2)", "note": "3d5/2 of Sn in C6H18N3Sn, bonded to 3 N, and to 2 Ru of the surface; its sort is unchecked against measurements", "r²SCAN": 485.55, "RPBE": 485.5, "PBEsol": 485.45}], "agreement": {"margin": 0.1, "all methods": {"on_each_member's_sign": {"agree": 3, "disagree": 0}, "on_each_pair's_order": {"agree": 2, "disagree": 0, "too_close_to_tell": 1}}, "RPBE against r²SCAN": {"on_each_member's_sign": {"agree": 3, "disagree": 0}, "on_each_pair's_order": {"agree": 2, "disagree": 0, "too_close_to_tell": 1}, "mean_difference": -0.0533, "mean_absolute_difference_as_percent_of_the_mean_size": 0.0, "mean_absolute_difference_in_changes_between_members_as_percent_of_their_mean_size": 7.9}, "PBEsol against r²SCAN": {"on_each_member's_sign": {"agree": 3, "disagree": 0}, "on_each_pair's_order": {"agree": 2, "disagree": 0, "too_close_to_tell": 1}, "mean_difference": -0.11, "mean_absolute_difference_as_percent_of_the_mean_size": 0.0, "mean_absolute_difference_in_changes_between_members_as_percent_of_their_mean_size": 13.2}}}, {"quantity": "shift from free Sn(NMe2)4's Sn bonded to 4 N, in eV", "methods_and_checks": ["Plane-wave PAW DFT in VASP 6.6.1, as the difference of total energies with and without a core hole, corrected on a surface for the hole's periodic images. Each functional takes the same structure, which r²SCAN+rVV10 in our DFT code relaxed, mostly from a learned potential's proposal. Each element's binding energies are tied to one measured line, so the functionals' agreement on their size shows little, and it's their changes between members that test them. The runs have a frozen core, and on our test molecules r²SCAN's 2p shifts of Al, Si, P and S were on average 6 to 7% larger than all-electron PySCF's, by up to 0.6 eV, and some metals' were off by as large a share or more. A small shift whose initial- and final-state parts nearly cancel can be off by a larger one. A member with unlike atoms of an element gives the sort that its note names. Unless the quantity names an element, that atom can be of another element from one member to the next, as the one that binds comes first. Outside metals each face has its own zero, its vacuum level, so a change of binding energy between faces includes that of their potentials, and spectra wouldn't show it as it stands. Members can differ in their site and coverage, and their own records have the known errors."], "members": [{"member": "bare Ru(0001)", "note": "3d5/2 of Sn in C6H18N3Sn, bonded to 3 N, and to Ru of the surface; counted from free Sn(NMe2)4's Sn bonded to 4 N; its sort is unchecked against measurements", "r²SCAN": -0.8, "RPBE": -0.9, "PBEsol": -0.66}, {"member": "Ru(0001), with a full layer of H in fcc hollows", "note": "3d5/2 of Sn in C6H18N3Sn, bonded to 3 N, and to Ru of the surface; counted from free Sn(NMe2)4's Sn bonded to 4 N; its sort is unchecked against measurements", "r²SCAN": -1.22, "RPBE": -1.28, "PBEsol": -1.14}, {"member": "Ru(0001), with a quarter layer of O in hcp hollows (2×2)", "note": "3d5/2 of Sn in C6H18N3Sn, bonded to 3 N, and to 2 Ru of the surface; counted from free Sn(NMe2)4's Sn bonded to 4 N; its sort is unchecked against measurements", "r²SCAN": -0.72, "RPBE": -0.81, "PBEsol": -0.58}], "agreement": {"margin": 0.1, "all methods": {"on_each_member's_sign": {"agree": 3, "disagree": 0}, "on_each_pair's_order": {"agree": 2, "disagree": 0, "too_close_to_tell": 1}}, "RPBE against r²SCAN": {"on_each_member's_sign": {"agree": 3, "disagree": 0}, "on_each_pair's_order": {"agree": 2, "disagree": 0, "too_close_to_tell": 1}, "mean_difference": -0.0833, "mean_absolute_difference_as_percent_of_the_mean_size": 9.1, "mean_absolute_difference_in_changes_between_members_as_percent_of_their_mean_size": 8.0}, "PBEsol against r²SCAN": {"on_each_member's_sign": {"agree": 3, "disagree": 0}, "on_each_pair's_order": {"agree": 2, "disagree": 0, "too_close_to_tell": 1}, "mean_difference": 0.12, "mean_absolute_difference_as_percent_of_the_mean_size": 13.1, "mean_absolute_difference_in_changes_between_members_as_percent_of_their_mean_size": 12.0}}}, {"quantity": "N 1s binding energy from the Fermi level, in eV", "methods_and_checks": ["Plane-wave PAW DFT in VASP 6.6.1, as the difference of total energies with and without a core hole, corrected on a surface for the hole's periodic images. Each functional takes the same structure, which r²SCAN+rVV10 in our DFT code relaxed, mostly from a learned potential's proposal. Each element's binding energies are tied to one measured line, so the functionals' agreement on their size shows little, and it's their changes between members that test them. The runs have a frozen core, and on our test molecules r²SCAN's 2p shifts of Al, Si, P and S were on average 6 to 7% larger than all-electron PySCF's, by up to 0.6 eV, and some metals' were off by as large a share or more. A small shift whose initial- and final-state parts nearly cancel can be off by a larger one. A member with unlike atoms of an element gives the sort that its note names. Unless the quantity names an element, that atom can be of another element from one member to the next, as the one that binds comes first. Outside metals each face has its own zero, its vacuum level, so a change of binding energy between faces includes that of their potentials, and spectra wouldn't show it as it stands. Members can differ in their site and coverage, and their own records have the known errors."], "members": [{"member": "bare Ru(0001)", "note": "1s of N in C2H6N, bonded to 2 C, and to 2 Ru of the surface; its sort is unchecked against measurements", "r²SCAN": 398.42, "RPBE": 398.48, "PBEsol": 398.66}, {"member": "Ru(0001), with a full layer of H in fcc hollows", "note": "1s of N in C6H18N3Sn, bonded to 2 C and Sn, and to Ru of the surface; its sort is unchecked against measurements", "r²SCAN": 397.51, "RPBE": 397.59, "PBEsol": 397.79}, {"member": "Ru(0001), with a quarter layer of O in hcp hollows (2×2)", "note": "1s of N in C2H6N, bonded to 2 C, and to Ru of the surface; its sort is unchecked against measurements", "r²SCAN": 397.28, "RPBE": 397.37, "PBEsol": 397.58}], "agreement": {"margin": 0.1, "all methods": {"on_each_member's_sign": {"agree": 3, "disagree": 0}, "on_each_pair's_order": {"agree": 3, "disagree": 0}}, "RPBE against r²SCAN": {"on_each_member's_sign": {"agree": 3, "disagree": 0}, "on_each_pair's_order": {"agree": 3, "disagree": 0}, "mean_difference": 0.0767, "mean_absolute_difference_as_percent_of_the_mean_size": 0.0, "mean_absolute_difference_in_changes_between_members_as_percent_of_their_mean_size": 2.6}, "PBEsol against r²SCAN": {"on_each_member's_sign": {"agree": 3, "disagree": 0}, "on_each_pair's_order": {"agree": 3, "disagree": 0}, "mean_difference": 0.273, "mean_absolute_difference_as_percent_of_the_mean_size": 0.1, "mean_absolute_difference_in_changes_between_members_as_percent_of_their_mean_size": 5.3}}}, {"quantity": "shift from free Sn(NMe2)4's N bonded to 2 C and Sn, in eV", "methods_and_checks": ["Plane-wave PAW DFT in VASP 6.6.1, as the difference of total energies with and without a core hole, corrected on a surface for the hole's periodic images. Each functional takes the same structure, which r²SCAN+rVV10 in our DFT code relaxed, mostly from a learned potential's proposal. Each element's binding energies are tied to one measured line, so the functionals' agreement on their size shows little, and it's their changes between members that test them. The runs have a frozen core, and on our test molecules r²SCAN's 2p shifts of Al, Si, P and S were on average 6 to 7% larger than all-electron PySCF's, by up to 0.6 eV, and some metals' were off by as large a share or more. A small shift whose initial- and final-state parts nearly cancel can be off by a larger one. A member with unlike atoms of an element gives the sort that its note names. Unless the quantity names an element, that atom can be of another element from one member to the next, as the one that binds comes first. Outside metals each face has its own zero, its vacuum level, so a change of binding energy between faces includes that of their potentials, and spectra wouldn't show it as it stands. Members can differ in their site and coverage, and their own records have the known errors."], "members": [{"member": "bare Ru(0001)", "note": "1s of N in C2H6N, bonded to 2 C, and to 2 Ru of the surface; counted from free Sn(NMe2)4's N bonded to 2 C and Sn; its sort is unchecked against measurements", "r²SCAN": 0.09, "RPBE": 0.03, "PBEsol": 0.29}, {"member": "Ru(0001), with a full layer of H in fcc hollows", "note": "1s of N in C6H18N3Sn, bonded to 2 C and Sn, and to Ru of the surface; counted from free Sn(NMe2)4's N bonded to 2 C and Sn; its sort is unchecked against measurements", "r²SCAN": -0.87, "RPBE": -0.89, "PBEsol": -0.73}, {"member": "Ru(0001), with a quarter layer of O in hcp hollows (2×2)", "note": "1s of N in C2H6N, bonded to 2 C, and to Ru of the surface; counted from free Sn(NMe2)4's N bonded to 2 C and Sn; its sort is unchecked against measurements", "r²SCAN": -0.88, "RPBE": -0.93, "PBEsol": -0.66}], "agreement": {"margin": 0.1, "all methods": {"on_each_member's_sign": {"agree": 2, "disagree": 0, "too_close_to_tell": 1}, "on_each_pair's_order": {"agree": 2, "disagree": 0, "too_close_to_tell": 1}}, "RPBE against r²SCAN": {"on_each_member's_sign": {"agree": 2, "disagree": 0, "too_close_to_tell": 1}, "on_each_pair's_order": {"agree": 2, "disagree": 0, "too_close_to_tell": 1}, "mean_difference": -0.0433, "mean_absolute_difference_as_percent_of_the_mean_size": 7.1, "mean_absolute_difference_in_changes_between_members_as_percent_of_their_mean_size": 4.1}, "PBEsol against r²SCAN": {"on_each_member's_sign": {"agree": 2, "disagree": 0, "too_close_to_tell": 1}, "on_each_pair's_order": {"agree": 2, "disagree": 0, "too_close_to_tell": 1}, "mean_difference": 0.187, "mean_absolute_difference_as_percent_of_the_mean_size": 30.4, "mean_absolute_difference_in_changes_between_members_as_percent_of_their_mean_size": 8.2}}}, {"quantity": "C 1s binding energy from the Fermi level, in eV", "methods_and_checks": ["Plane-wave PAW DFT in VASP 6.6.1, as the difference of total energies with and without a core hole, corrected on a surface for the hole's periodic images. Each functional takes the same structure, which r²SCAN+rVV10 in our DFT code relaxed, mostly from a learned potential's proposal. Each element's binding energies are tied to one measured line, so the functionals' agreement on their size shows little, and it's their changes between members that test them. The runs have a frozen core, and on our test molecules r²SCAN's 2p shifts of Al, Si, P and S were on average 6 to 7% larger than all-electron PySCF's, by up to 0.6 eV, and some metals' were off by as large a share or more. A small shift whose initial- and final-state parts nearly cancel can be off by a larger one. A member with unlike atoms of an element gives the sort that its note names. Unless the quantity names an element, that atom can be of another element from one member to the next, as the one that binds comes first. Outside metals each face has its own zero, its vacuum level, so a change of binding energy between faces includes that of their potentials, and spectra wouldn't show it as it stands. Members can differ in their site and coverage, and their own records have the known errors."], "members": [{"member": "bare Ru(0001)", "note": "1s of C in C2H6N, bonded to 3 H and N; its sort is unchecked against measurements", "r²SCAN": 285.22, "RPBE": 285.18, "PBEsol": 285.14}, {"member": "Ru(0001), with a full layer of H in fcc hollows", "note": "1s of C in C6H18N3Sn, bonded to 3 H and N; its own record has a doubt; its sort is unchecked against measurements. With a hole in every cell the work function is under 2 eV, so the species probably draws too many electrons.", "r²SCAN": 285.37, "RPBE": 285.44, "PBEsol": 285.4}, {"member": "Ru(0001), with a quarter layer of O in hcp hollows (2×2)", "note": "1s of C in C6H18N3Sn, bonded to 3 H and N; the mean of 5 at 284.89 and 1 at 285.02 in r²SCAN; its sort is unchecked against measurements", "r²SCAN": 284.91, "RPBE": 284.93, "PBEsol": 284.91}], "agreement": {"margin": 0.1, "all methods": {"on_each_member's_sign": {"agree": 3, "disagree": 0}, "on_each_pair's_order": {"agree": 3, "disagree": 0}}, "RPBE against r²SCAN": {"on_each_member's_sign": {"agree": 3, "disagree": 0}, "on_each_pair's_order": {"agree": 3, "disagree": 0}, "mean_difference": 0.0167, "mean_absolute_difference_as_percent_of_the_mean_size": 0.0, "mean_absolute_difference_in_changes_between_members_as_percent_of_their_mean_size": 23.9}, "PBEsol against r²SCAN": {"on_each_member's_sign": {"agree": 3, "disagree": 0}, "on_each_pair's_order": {"agree": 3, "disagree": 0}, "mean_difference": -0.0167, "mean_absolute_difference_as_percent_of_the_mean_size": 0.0, "mean_absolute_difference_in_changes_between_members_as_percent_of_their_mean_size": 23.9}}}, {"quantity": "shift from free Sn(NMe2)4's C bonded to 3 H and N, in eV", "methods_and_checks": ["Plane-wave PAW DFT in VASP 6.6.1, as the difference of total energies with and without a core hole, corrected on a surface for the hole's periodic images. Each functional takes the same structure, which r²SCAN+rVV10 in our DFT code relaxed, mostly from a learned potential's proposal. Each element's binding energies are tied to one measured line, so the functionals' agreement on their size shows little, and it's their changes between members that test them. The runs have a frozen core, and on our test molecules r²SCAN's 2p shifts of Al, Si, P and S were on average 6 to 7% larger than all-electron PySCF's, by up to 0.6 eV, and some metals' were off by as large a share or more. A small shift whose initial- and final-state parts nearly cancel can be off by a larger one. A member with unlike atoms of an element gives the sort that its note names. Unless the quantity names an element, that atom can be of another element from one member to the next, as the one that binds comes first. Outside metals each face has its own zero, its vacuum level, so a change of binding energy between faces includes that of their potentials, and spectra wouldn't show it as it stands. Members can differ in their site and coverage, and their own records have the known errors."], "members": [{"member": "bare Ru(0001)", "note": "1s of C in C2H6N, bonded to 3 H and N; counted from free Sn(NMe2)4's C bonded to 3 H and N; its sort is unchecked against measurements", "r²SCAN": -0.7, "RPBE": -0.84, "PBEsol": -0.63}, {"member": "Ru(0001), with a full layer of H in fcc hollows", "note": "1s of C in C6H18N3Sn, bonded to 3 H and N; counted from free Sn(NMe2)4's C bonded to 3 H and N; its own record has a doubt; its sort is unchecked against measurements. With a hole in every cell the work function is under 2 eV, so the species probably draws too many electrons.", "r²SCAN": -0.59, "RPBE": -0.6, "PBEsol": -0.52}, {"member": "Ru(0001), with a quarter layer of O in hcp hollows (2×2)", "note": "1s of C in C6H18N3Sn, bonded to 3 H and N; the mean of 5 at -0.86 and 1 at -0.73 in r²SCAN; counted from free Sn(NMe2)4's C bonded to 3 H and N; its sort is unchecked against measurements", "r²SCAN": -0.84, "RPBE": -0.94, "PBEsol": -0.73}], "agreement": {"margin": 0.1, "all methods": {"on_each_member's_sign": {"agree": 3, "disagree": 0}, "on_each_pair's_order": {"agree": 2, "disagree": 0, "too_close_to_tell": 1}}, "RPBE against r²SCAN": {"on_each_member's_sign": {"agree": 3, "disagree": 0}, "on_each_pair's_order": {"agree": 2, "disagree": 0, "too_close_to_tell": 1}, "mean_difference": -0.0833, "mean_absolute_difference_as_percent_of_the_mean_size": 11.7, "mean_absolute_difference_in_changes_between_members_as_percent_of_their_mean_size": 52.0}, "PBEsol against r²SCAN": {"on_each_member's_sign": {"agree": 3, "disagree": 0}, "on_each_pair's_order": {"agree": 2, "disagree": 0, "too_close_to_tell": 1}, "mean_difference": 0.0833, "mean_absolute_difference_as_percent_of_the_mean_size": 11.7, "mean_absolute_difference_in_changes_between_members_as_percent_of_their_mean_size": 16.0}}}, {"quantity": "shift from the substrate's own line, of a surface atom that the species has changed, in eV", "methods_and_checks": ["Plane-wave PAW DFT in VASP 6.6.1, as the difference of total energies with and without a core hole, corrected on a surface for the hole's periodic images. Each functional takes the same structure, which r²SCAN+rVV10 in our DFT code relaxed, mostly from a learned potential's proposal. Each element's binding energies are tied to one measured line, so the functionals' agreement on their size shows little, and it's their changes between members that test them. The runs have a frozen core, and on our test molecules r²SCAN's 2p shifts of Al, Si, P and S were on average 6 to 7% larger than all-electron PySCF's, by up to 0.6 eV, and some metals' were off by as large a share or more. A small shift whose initial- and final-state parts nearly cancel can be off by a larger one. A member with unlike atoms of an element gives the sort that its note names. Unless the quantity names an element, that atom can be of another element from one member to the next, as the one that binds comes first. Outside metals each face has its own zero, its vacuum level, so a change of binding energy between faces includes that of their potentials, and spectra wouldn't show it as it stands. Members can differ in their site and coverage, and their own records have the known errors."], "members": [{"member": "bare Ru(0001)", "note": "3d5/2 of surface Ru bonded to 9 Ru, and to N of the species; its sort is unchecked against measurements", "r²SCAN": -0.2, "RPBE": -0.2, "PBEsol": -0.17}, {"member": "Ru(0001), with a full layer of H in fcc hollows", "note": "3d5/2 of surface Ru bonded to 2 H and 9 Ru, and to N of the species; its sort is unchecked against measurements", "r²SCAN": -0.06, "RPBE": -0.06, "PBEsol": -0.06}, {"member": "Ru(0001), with a quarter layer of O in hcp hollows (2×2)", "note": "3d5/2 of surface Ru bonded to 9 Ru, and to N of the species; its sort is unchecked against measurements", "r²SCAN": -0.3, "RPBE": -0.27, "PBEsol": -0.25}], "agreement": {"margin": 0.1, "all methods": {"on_each_member's_sign": {"agree": 2, "disagree": 0, "too_close_to_tell": 1}, "on_each_pair's_order": {"agree": 2, "disagree": 0, "too_close_to_tell": 1}}, "RPBE against r²SCAN": {"on_each_member's_sign": {"agree": 2, "disagree": 0, "too_close_to_tell": 1}, "on_each_pair's_order": {"agree": 2, "disagree": 0, "too_close_to_tell": 1}, "mean_difference": 0.01, "mean_absolute_difference_as_percent_of_the_mean_size": 5.4, "mean_absolute_difference_in_changes_between_members_as_percent_of_their_mean_size": 12.5}, "PBEsol against r²SCAN": {"on_each_member's_sign": {"agree": 2, "disagree": 0, "too_close_to_tell": 1}, "on_each_pair's_order": {"agree": 2, "disagree": 0, "too_close_to_tell": 1}, "mean_difference": 0.0267, "mean_absolute_difference_as_percent_of_the_mean_size": 14.3, "mean_absolute_difference_in_changes_between_members_as_percent_of_their_mean_size": 20.8}}}]}